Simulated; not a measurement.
{"title": "Infrared bands before and after a step. Next cycle's ligand exchange, on α-cristobalite SiO₂(101) with 4.9 single silanols per nm²: first ZrCl₄ binds at O–H and loses Cl as HCl; then H₂O replaces the grafted group's Cl with OH, releasing HCl (three times); and in this step Hf(NMe₂)₄ binds at the grafted group's O–H and loses NMe₂ as HNMe₂", "sort": "next cycle's ligand exchange", "process": "Steps of this sort occur in a precursor's half-cycle of atomic layer deposition. These molecules and this surface are one of many combinations that were calculated for comparison, and need not be a working process.", "equation": "Zr–O–H* + Hf(NMe₂)₄ → Zr–O–Hf(NMe₂)₃* + HNMe₂", "notation": "A star marks what is bound to the surface. The atoms before a grafted atom count the surface's hydrogens that its ligands have taken, and it may be bonded to more. NMe₂ is dimethylamido.", "surface": "α-cristobalite SiO₂(101) with 4.9 single silanols per nm², carrying the product of O–H* + ZrCl₄ → O–ZrCl₃* + HCl, and then of O–ZrCl₃* + H₂O → O–ZrCl₂(OH)* + HCl, and then of O–ZrCl₂(OH)* + H₂O → O–ZrCl(OH)₂* + HCl, and then of O–ZrCl(OH)₂* + H₂O → O–Zr(OH)₃* + HCl. Its Zr atom is bonded to one O and one OH of the face's own", "molecules": ["ZrCl₄, zirconium tetrachloride", "H₂O, water", "Hf(NMe₂)₄, tetrakis(dimethylamido)hafnium (TDMAH)", "HNMe₂, dimethylamine"], "series": [{"series": "on α-cristobalite SiO₂(101) with 4.9 single silanols per nm²: first ZrCl₄ binds at O–H and loses Cl as HCl; then H₂O replaces the grafted group's Cl with OH, releasing HCl (three times); and in this step M(NMe₂)₄ binds at the grafted group's O–H and loses NMe₂ as HNMe₂", "what_changes": "the central atom M", "here": "Hf"}, {"series": "on α-cristobalite SiO₂(101) with 4.9 single silanols per nm²: first ZrCl₄ binds at O–H and loses Cl as HCl; then H₂O replaces the grafted group's Cl with OH, releasing HCl (three times); and in this step HfL₄ binds at the grafted group's O–H and loses L as HL", "what_changes": "the ligand L", "here": "NMe₂"}, {"series": "on α-cristobalite SiO₂(101) with 4.9 single silanols per nm², at a grafted M–OH: Hf(NMe₂)₄ binds at O–H and loses NMe₂ as HNMe₂", "what_changes": "the hydroxide or amide that is grafted beneath", "here": "Zr(OH)₃"}], "method": {"structures": "The slab was cut from the bulk crystal, with two sheets of tetrahedra. Its lowest layers are held at the bulk's places, and their cut bonds are capped with H. Its top was annealed with the learned potential PET-MAD-S 1.6, and r²SCAN+rVV10 then chose among several forms. The cell has r²SCAN+rVV10's own lattice constants. A learned potential (or in a few steps a rule) proposed the step's product, and r²SCAN+rVV10 in our DFT code relaxed it and the surface before the step. Lower forms may exist. The periodic cell is 12.86 by 12.86 Å at 99°, with about 10 Å of vacuum along z. For this record each method relaxed all but the 40 held atoms again, in that same cell, by our quasi-Newton optimiser on VASP's forces, to 0.015 eV/Å unless a doubt says otherwise.", "dft": "Plane-wave PAW DFT in VASP 6.6.1, with a cutoff of 520 eV, the Γ point alone, Gaussian smearing of 0.01 eV, a dipole correction, and no spin unless a note says so. A value is r²SCAN+rVV10's unless it names another method.", "vibrations": "Each method's force constants are from central differences of its forces, at ±0.03 Å, or ±0.015 Å for an H on C, N, O, F or another H. Only the atoms whose positions are listed move: the added and the reacting groups, some other groups whose bond to H the step stretches, shortens or turns, and some of the atoms that hold them. The others are held in place, and atoms that a translation of the slab relates share their constants.", "bands": "A band gathers nearby modes with one assignment, and gives their summed intensity and their mean wavenumber, weighted by the intensities of r²SCAN+rVV10's modes. Another method's modes, and those with every moving H replaced by D, are matched by overlap, and left out where that is poor. Modes under 300 cm⁻¹ aren't given, nor the slab's own, nor most that are dark because like groups move out of phase. A band's coupling is the kinetic energy that the held neighbours would have as free masses, as a share of its own. It's stated from 4%, where the band is less sure, and the band is left out from 8%, or from 30% for a ligand's own motion. Some that are given still lie among the slab's own phonons, and would mix with them.", "assignments": "Our code makes the assignments, by each bond's share of the potential energy and the bends' kinetic energies. Shares are rough for bends, and for bonds in a ring or a bridge, so a name with a share under half is unsure too. “On” lists a group's bonded neighbours, and a dash says nothing of a bond's order. Symmetric and antisymmetric compare a bridge's bonds to like atoms, and otherwise the like bonds of the atom that is named first. A skeletal bend changes the directions of the named atom's bonds to heavy atoms. Its share is scaled down above 1100 cm⁻¹, where such motion is mostly recoil. A group is called hydrogen-bonded if its H points towards a C, N, O or F within 2.2 Å, and weakly so within 2.6 Å. Those limits are 2.3 and 2.9 Å for a heavier chalcogen or halogen, and 1.8 and 2.05 Å for a hydride. A force constant is the Cartesian one between the bond's two atoms, along the bond, and not a valence one.", "intensities": "An intensity is the usual double-harmonic one, per mole of cells, for only the named directions of the field. The normal one is from the slope of the whole cell's dipole, so it includes the slab's screening, and is that for a field in the vacuum. That slope is found from the forces in fields of ±0.1 V/Å in PBEsol, and otherwise from the displacements. The in-plane one sums both directions, from PBEsol's Born charges by perturbation theory, with no dipole correction. These are rough on so few k-points, and what their sum misses zero by is taken off the slab's own heavy atoms. No in-plane one is given for a structure with spin, a gap under 0.5 eV or Born charges that failed our checks, where a band that looks weak may be strong for a field along the surface.", "anharmonicity": "“With anharmonicity” is an estimate for stretches of H, which takes each bond as a Morse oscillator whose exponent is from DFT's forces at ±0.06 Å, with one exponent for all of a carbon's H. It's rough for hydrogen-bonded groups."}, "known_errors": ["Against 27 measured bands of groups on oxides and nitrides, mostly as powders or films, r²SCAN+rVV10's wavenumbers (with anharmonicity for stretches of H, and otherwise harmonic) are a median 1.5% off, or 27 cm⁻¹, with 11 too high. 25 are within 6%, and the worst is 9% off. Of 24 differences of 20 cm⁻¹ or more between like bands, 19 have the right sign, and their median error is 60%. 2 more measured bands couldn't be matched with a calculated one. 1 hadn't finished, and couldn't turn the verdict. That missed our marks, which were a median of 2.5%, nine in ten within 6%, four signs in five, and differences to 50%.", "Intensities weren't checked on surfaces. In 21 measured bands of 8 small gases, r²SCAN+rVV10's are a median 18% off, and lie between 0.7 and 1.6 times the measured ones, which are themselves unsure by 10 to 20%.", "The former's intensities of over 10 km/mol changed by a median of under 1% (at most 87%).", "The former's intensities of over 10 km/mol changed by a median 3% (at most 25%).", "Wavenumbers are unscaled, and are for this one structure at rest, with its periodic images moving in phase. Overtones, Fermi resonances, line widths, temperature, other conformers and sites, and coupling to groups that are held are all left out."], "before_the_step": {"moving_atoms": "ZrSi₃H₅O₆", "modes_given": "17 of 45", "bands": [{"assignment": "O–H stretch of OH on Zr", "at": "O117", "modes": 1, "harmonic_per_cm": {"r²SCAN+rVV10": 3917, "rev-vdW-DF2": 3796, "PBEsol": 3819}, "with_anharmonicity_per_cm": 3731, "harmonic_with_D_per_cm": 2856, "bond_Å": {"r²SCAN+rVV10": 0.955, "rev-vdW-DF2": 0.965, "PBEsol": 0.965}, "force_constant_eV_per_Å2": 52.9}, {"assignment": "O–H stretch of OH on Zr", "at": "O112", "modes": 1, "harmonic_per_cm": {"r²SCAN+rVV10": 3841, "rev-vdW-DF2": 3717, "PBEsol": 3742}, "with_anharmonicity_per_cm": 3655, "harmonic_with_D_per_cm": 2797, "normal_intensity_km_per_mol": {"r²SCAN+rVV10": 0.3, "rev-vdW-DF2": 0.6, "PBEsol": 0.7}, "bond_Å": {"r²SCAN+rVV10": 0.96, "rev-vdW-DF2": 0.97, "PBEsol": 0.97}, "force_constant_eV_per_Å2": 50.8}, {"assignment": "O–H stretch of OH on Zr", "at": "O114", "modes": 1, "harmonic_per_cm": {"r²SCAN+rVV10": 3801, "rev-vdW-DF2": 3678, "PBEsol": 3705}, "with_anharmonicity_per_cm": 3617, "harmonic_with_D_per_cm": 2766, "bond_Å": {"r²SCAN+rVV10": 0.963, "rev-vdW-DF2": 0.973, "PBEsol": 0.973}, "force_constant_eV_per_Å2": 49.4}, {"assignment": "O–H stretch of OH on Si and Zr", "at": "O103", "modes": 1, "harmonic_per_cm": {"r²SCAN+rVV10": 3702, "rev-vdW-DF2": 3581, "PBEsol": 3548}, "with_anharmonicity_per_cm": 3511, "harmonic_with_D_per_cm": 2694, "bond_Å": {"r²SCAN+rVV10": 0.969, "rev-vdW-DF2": 0.979, "PBEsol": 0.982}, "force_constant_eV_per_Å2": 46.5}, {"assignment": "O–H stretch of hydrogen-bonded OH on Si", "at": "O97", "modes": 1, "harmonic_per_cm": {"r²SCAN+rVV10": 3368, "rev-vdW-DF2": 3230, "PBEsol": 3113}, "with_anharmonicity_per_cm": 3103, "harmonic_with_D_per_cm": 2461, "bond_Å": {"r²SCAN+rVV10": 0.981, "rev-vdW-DF2": 0.994, "PBEsol": 1.002}, "force_constant_eV_per_Å2": 40.1, "hydrogen_bond": "1.78 Å from H to O"}, {"assignment": "Si–O stretch of O on Si and Zr", "at": "O98", "share_percent": 45, "modes": 1, "harmonic_per_cm": {"r²SCAN+rVV10": 1036, "rev-vdW-DF2": 1007, "PBEsol": 1007}, "harmonic_with_D_per_cm": 1028, "bond_Å": {"r²SCAN+rVV10": 1.609, "rev-vdW-DF2": 1.622, "PBEsol": 1.621}, "force_constant_eV_per_Å2": 26.2}, {"assignment": "Si–O stretch of OH on Si", "at": "O97", "share_percent": 29, "mixed_with": "bend of OH on Si (22%); motion of the slab's own bonds (18%)", "modes": 1, "harmonic_per_cm": {"r²SCAN+rVV10": 1008, "rev-vdW-DF2": 986}, "bond_Å": {"r²SCAN+rVV10": 1.614, "rev-vdW-DF2": 1.628, "PBEsol": 1.621}, "force_constant_eV_per_Å2": 28.0}, {"assignment": "bend of OH on Si and Zr", "at": "O103", "share_percent": 52, "mixed_with": "Si–O stretch of OH on Si (15%)", "modes": 1, "harmonic_per_cm": {"r²SCAN+rVV10": 990, "rev-vdW-DF2": 963, "PBEsol": 943}}, {"assignment": "Si–O stretch of OH on Si", "at": "O97", "share_percent": 47, "mixed_with": "bend of OH on Si (26%); motion of the slab's own bonds (15%)", "modes": 1, "harmonic_per_cm": {"r²SCAN+rVV10": 931, "rev-vdW-DF2": 909, "PBEsol": 937}, "bond_Å": {"r²SCAN+rVV10": 1.614, "rev-vdW-DF2": 1.628, "PBEsol": 1.621}, "force_constant_eV_per_Å2": 28.0}, {"assignment": "Si–O stretch of OH on Si and Zr", "at": "O103", "modes": 1, "harmonic_per_cm": {"r²SCAN+rVV10": 859, "rev-vdW-DF2": 834, "PBEsol": 831}, "harmonic_with_D_per_cm": 861, "bond_Å": {"r²SCAN+rVV10": 1.665, "rev-vdW-DF2": 1.679, "PBEsol": 1.675}, "force_constant_eV_per_Å2": 20.4}, {"assignment": "torsion of OH on Si", "at": "O97", "share_percent": 42, "mixed_with": "bend of OH on Zr (17%)", "modes": 1, "harmonic_per_cm": {"r²SCAN+rVV10": 833, "rev-vdW-DF2": 816, "PBEsol": 864}, "harmonic_with_D_per_cm": 601, "normal_intensity_km_per_mol": {"r²SCAN+rVV10": 0.1, "rev-vdW-DF2": 8.2, "PBEsol": 18}}, {"assignment": "Zr–O stretch of OH on Zr", "at": "O117", "share_percent": 72, "coupling_percent": 11, "modes": 1, "harmonic_per_cm": {"r²SCAN+rVV10": 702, "rev-vdW-DF2": 689, "PBEsol": 703}, "harmonic_with_D_per_cm": 681, "bond_Å": {"r²SCAN+rVV10": 1.92, "rev-vdW-DF2": 1.926, "PBEsol": 1.913}, "force_constant_eV_per_Å2": 23.3}, {"assignment": "bend of OH on Zr", "at": "O112 O114", "share_percent": 54, "coupling_percent": 9, "modes": 2, "harmonic_per_cm": {"r²SCAN+rVV10": 634, "rev-vdW-DF2": 625, "PBEsol": 638}, "range_per_cm": [619, 645], "harmonic_with_D_per_cm": 473}, {"assignment": "Zr–O stretch of OH on Zr", "at": "O112 O114", "coupling_percent": 23, "modes": 2, "harmonic_per_cm": {"r²SCAN+rVV10": 569, "rev-vdW-DF2": 554, "PBEsol": 562}, "range_per_cm": [549, 581], "harmonic_with_D_per_cm": 559, "bond_Å": {"r²SCAN+rVV10": 2.025, "rev-vdW-DF2": 2.034, "PBEsol": 2.032}, "force_constant_eV_per_Å2": 13.9}, {"assignment": "torsion of OH on Zr", "at": "O114", "share_percent": 74, "coupling_percent": 10, "modes": 1, "harmonic_per_cm": {"r²SCAN+rVV10": 440, "rev-vdW-DF2": 410, "PBEsol": 412}, "harmonic_with_D_per_cm": 330}], "strongest_left_out_for_their_coupling": ["bend of OH on Si and Zr", "torsion of OH on Zr", "skeletal bend at Zr on five O", "Zr–O stretch of OH on Si and Zr", "Zr–O stretch of O on Si and Zr"], "agreement": "rev-vdW-DF2's wavenumbers lie a mean 3.0% below r²SCAN+rVV10's, and it agrees on the order of 26 of 26 pairs of bands 20 to 200 cm⁻¹ apart. PBEsol's wavenumbers lie a mean 2.3% below r²SCAN+rVV10's, and it agrees on the order of 21 of 22 pairs of bands 20 to 200 cm⁻¹ apart.", "positions_Å": "Si73 4.95 7.43 11.15; Si74 1.25 10.59 11.10; Si81 5.08 12.33 11.45; O97 5.20 7.99 12.65; O98 1.49 11.19 12.57; O103 4.76 11.66 12.95; H107 5.30 10.90 13.21; Zr111 2.69 11.39 14.11; O112 2.94 13.37 14.27; H113 3.71 13.94 14.28; O114 3.85 9.72 14.30; H115 4.61 8.59 13.14; H116 3.61 9.11 15.01; O117 1.62 11.03 15.66; H118 1.04 11.21 16.40"}, "after_the_step": {"moving_atoms": "HfZrSi₃C₆H₂₂N₃O₆", "modes_given": "71 of 126", "bands": [{"assignment": "O–H stretch of OH on Zr", "at": "O112", "modes": 1, "harmonic_per_cm": {"r²SCAN+rVV10": 3849, "rev-vdW-DF2": 3726}, "with_anharmonicity_per_cm": 3664, "harmonic_with_D_per_cm": 2804, "bond_Å": {"r²SCAN+rVV10": 0.959, "rev-vdW-DF2": 0.969}, "force_constant_eV_per_Å2": 50.9}, {"assignment": "O–H stretch of OH on Hf and Zr", "at": "O117", "modes": 1, "harmonic_per_cm": {"r²SCAN+rVV10": 3825, "rev-vdW-DF2": 3698}, "with_anharmonicity_per_cm": 3637, "harmonic_with_D_per_cm": 2786, "normal_intensity_km_per_mol": {"r²SCAN+rVV10": 1.1, "rev-vdW-DF2": 1.1}, "bond_Å": {"r²SCAN+rVV10": 0.96, "rev-vdW-DF2": 0.971}, "force_constant_eV_per_Å2": 50.2}, {"assignment": "O–H stretch of OH on Si and Zr", "at": "O103", "modes": 1, "harmonic_per_cm": {"r²SCAN+rVV10": 3625, "rev-vdW-DF2": 3499}, "with_anharmonicity_per_cm": 3430, "harmonic_with_D_per_cm": 2640, "bond_Å": {"r²SCAN+rVV10": 0.973, "rev-vdW-DF2": 0.984}, "force_constant_eV_per_Å2": 44.8}, {"assignment": "antisymmetric C–H stretch of CH₃ on N", "modes": 6, "harmonic_per_cm": {"r²SCAN+rVV10": 3060, "rev-vdW-DF2": 2981}, "range_per_cm": [3023, 3095], "with_anharmonicity_per_cm": 2926, "harmonic_with_D_per_cm": 2264, "normal_intensity_km_per_mol": {"r²SCAN+rVV10": 26, "rev-vdW-DF2": 22}, "bond_Å": {"r²SCAN+rVV10": 1.095, "rev-vdW-DF2": 1.103}, "force_constant_eV_per_Å2": 29.2}, {"assignment": "C–H stretch of CH₃ on N", "at": "C149", "modes": 1, "harmonic_per_cm": {"r²SCAN+rVV10": 3010, "rev-vdW-DF2": 2934}, "with_anharmonicity_per_cm": 2881, "harmonic_with_D_per_cm": 2219, "normal_intensity_km_per_mol": {"r²SCAN+rVV10": 21, "rev-vdW-DF2": 18}, "bond_Å": {"r²SCAN+rVV10": 1.098, "rev-vdW-DF2": 1.106}, "force_constant_eV_per_Å2": 28.3}, {"assignment": "antisymmetric C–H stretch of CH₃ on N", "at": "C120 C122 C138 C140 C147", "modes": 5, "harmonic_per_cm": {"r²SCAN+rVV10": 2977, "rev-vdW-DF2": 2894}, "range_per_cm": [2966, 2993], "with_anharmonicity_per_cm": 2844, "harmonic_with_D_per_cm": 2205, "normal_intensity_km_per_mol": {"r²SCAN+rVV10": 64, "rev-vdW-DF2": 57}, "bond_Å": {"r²SCAN+rVV10": 1.101, "rev-vdW-DF2": 1.11}, "force_constant_eV_per_Å2": 27.4}, {"assignment": "symmetric C–H stretch of CH₃ on N", "at": "C120 C122 C138 C140 C147", "modes": 5, "harmonic_per_cm": {"r²SCAN+rVV10": 2936, "rev-vdW-DF2": 2858}, "range_per_cm": [2928, 2943], "with_anharmonicity_per_cm": 2802, "harmonic_with_D_per_cm": 2109, "normal_intensity_km_per_mol": {"r²SCAN+rVV10": 190, "rev-vdW-DF2": 180}, "bond_Å": {"r²SCAN+rVV10": 1.101, "rev-vdW-DF2": 1.11}, "force_constant_eV_per_Å2": 27.3}, {"assignment": "C–H stretch of CH₃ on N", "at": "C149", "share_percent": 73, "mixed_with": "symmetric C–H stretch of CH₃ on N (26%)", "modes": 1, "harmonic_per_cm": {"r²SCAN+rVV10": 2930, "rev-vdW-DF2": 2846}, "with_anharmonicity_per_cm": 2800, "harmonic_with_D_per_cm": 2113, "normal_intensity_km_per_mol": {"r²SCAN+rVV10": 0.2, "rev-vdW-DF2": 1.6}, "bond_Å": {"r²SCAN+rVV10": 1.103, "rev-vdW-DF2": 1.112}, "force_constant_eV_per_Å2": 26.9}, {"assignment": "O–H stretch of hydrogen-bonded OH on Si", "at": "O97", "modes": 1, "harmonic_per_cm": {"r²SCAN+rVV10": 2192, "rev-vdW-DF2": 1905}, "harmonic_with_D_per_cm": 1628, "bond_Å": {"r²SCAN+rVV10": 1.05, "rev-vdW-DF2": 1.076}, "force_constant_eV_per_Å2": 18.8, "hydrogen_bond": "1.60 Å from H to N"}, {"assignment": "antisymmetric deformation of CH₃ on N", "modes": 12, "harmonic_per_cm": {"r²SCAN+rVV10": 1474, "rev-vdW-DF2": 1431}, "range_per_cm": [1442, 1512], "harmonic_with_D_per_cm": 1062, "normal_intensity_km_per_mol": {"r²SCAN+rVV10": 34, "rev-vdW-DF2": 44}}, {"assignment": "umbrella of CH₃ on N", "mixed_with": "antisymmetric deformation of CH₃ on N (10%)", "modes": 6, "harmonic_per_cm": {"r²SCAN+rVV10": 1451, "rev-vdW-DF2": 1411}, "range_per_cm": [1420, 1456], "harmonic_with_D_per_cm": 1107, "normal_intensity_km_per_mol": {"r²SCAN+rVV10": 4.2, "rev-vdW-DF2": 5.3}}, {"assignment": "bend of OH on Si", "at": "O97", "modes": 1, "harmonic_per_cm": {"r²SCAN+rVV10": 1309, "rev-vdW-DF2": 1307}}, {"assignment": "rock of CH₃ on N", "share_percent": 67, "modes": 3, "harmonic_per_cm": {"r²SCAN+rVV10": 1281, "rev-vdW-DF2": 1242}, "range_per_cm": [1253, 1282], "normal_intensity_km_per_mol": {"r²SCAN+rVV10": 35, "rev-vdW-DF2": 35}}, {"assignment": "antisymmetric N–C stretch of CH₃ on N", "share_percent": 60, "mixed_with": "rock of CH₃ on N (20%)", "modes": 3, "harmonic_per_cm": {"r²SCAN+rVV10": 1161, "rev-vdW-DF2": 1129}, "range_per_cm": [1143, 1177], "bond_Å": {"r²SCAN+rVV10": 1.453, "rev-vdW-DF2": 1.458}, "force_constant_eV_per_Å2": 20.0}, {"assignment": "rock of CH₃ on N", "share_percent": 74, "mixed_with": "antisymmetric N–C stretch of CH₃ on N (9%); torsion of OH on Si (8%)", "modes": 8, "harmonic_per_cm": {"r²SCAN+rVV10": 1130, "rev-vdW-DF2": 1101}, "range_per_cm": [1082, 1176], "harmonic_with_D_per_cm": 864}, {"assignment": "rock of CH₃ on N", "at": "C138 C140 C147 C149", "share_percent": 73, "mixed_with": "antisymmetric N–C stretch of CH₃ on N (21%)", "modes": 2, "harmonic_per_cm": {"r²SCAN+rVV10": 1070, "rev-vdW-DF2": 1037}, "range_per_cm": [1069, 1074], "harmonic_with_D_per_cm": 827}, {"assignment": "Si–O stretch of O on Si and Zr", "at": "O98", "share_percent": 47, "modes": 1, "harmonic_per_cm": {"r²SCAN+rVV10": 1034, "rev-vdW-DF2": 1002}, "harmonic_with_D_per_cm": 1027, "bond_Å": {"r²SCAN+rVV10": 1.609, "rev-vdW-DF2": 1.622}, "force_constant_eV_per_Å2": 25.8}, {"assignment": "bend of OH on Si and Zr", "at": "O103", "share_percent": 45, "mixed_with": "Si–O stretch of OH on Si (30%)", "modes": 1, "harmonic_per_cm": {"r²SCAN+rVV10": 996, "rev-vdW-DF2": 971}}, {"assignment": "Si–O stretch of OH on Si", "at": "O97", "share_percent": 59, "modes": 1, "harmonic_per_cm": {"r²SCAN+rVV10": 992, "rev-vdW-DF2": 963}, "harmonic_with_D_per_cm": 986, "bond_Å": {"r²SCAN+rVV10": 1.604, "rev-vdW-DF2": 1.615}, "force_constant_eV_per_Å2": 29.2}, {"assignment": "symmetric N–C stretch of CH₃ on N", "share_percent": 77, "modes": 3, "harmonic_per_cm": {"r²SCAN+rVV10": 980, "rev-vdW-DF2": 954}, "range_per_cm": [937, 983], "bond_Å": {"r²SCAN+rVV10": 1.454, "rev-vdW-DF2": 1.46}, "force_constant_eV_per_Å2": 19.8}, {"assignment": "Si–O stretch of OH on Si and Zr", "at": "O103", "modes": 1, "harmonic_per_cm": {"r²SCAN+rVV10": 864, "rev-vdW-DF2": 830}, "harmonic_with_D_per_cm": 870, "bond_Å": {"r²SCAN+rVV10": 1.662, "rev-vdW-DF2": 1.677}, "force_constant_eV_per_Å2": 20.5}, {"assignment": "Zr–O stretch of OH on Zr", "at": "O112", "share_percent": 53, "coupling_percent": 18, "modes": 1, "harmonic_per_cm": {"r²SCAN+rVV10": 621, "rev-vdW-DF2": 610}, "harmonic_with_D_per_cm": 601, "normal_intensity_km_per_mol": {"r²SCAN+rVV10": 1.0, "rev-vdW-DF2": 0.4}, "bond_Å": {"r²SCAN+rVV10": 2.0, "rev-vdW-DF2": 2.009}, "force_constant_eV_per_Å2": 16.0}, {"assignment": "Hf–N stretch of N on two C and Hf", "at": "N121 N148", "share_percent": 42, "mixed_with": "rock of CH₃ on N (31%); symmetric N–C stretch of CH₃ on N (16%)", "modes": 2, "harmonic_per_cm": {"r²SCAN+rVV10": 541, "rev-vdW-DF2": 526}, "range_per_cm": [526, 541], "harmonic_with_D_per_cm": 478, "bond_Å": {"r²SCAN+rVV10": 2.031, "rev-vdW-DF2": 2.041}, "force_constant_eV_per_Å2": 18.2}, {"assignment": "Zr–O stretch of OH on Hf and Zr", "at": "O117", "share_percent": 34, "mixed_with": "Hf–O stretch of O on Hf and Zr (25%)", "coupling_percent": 8, "modes": 1, "harmonic_per_cm": {"r²SCAN+rVV10": 534, "rev-vdW-DF2": 520}, "harmonic_with_D_per_cm": 540, "bond_Å": {"r²SCAN+rVV10": 2.06, "rev-vdW-DF2": 2.066}, "force_constant_eV_per_Å2": 11.6}, {"assignment": "bend of OH on Hf and Zr", "at": "O117", "share_percent": 71, "modes": 1, "harmonic_per_cm": {"r²SCAN+rVV10": 494, "rev-vdW-DF2": 458}, "harmonic_with_D_per_cm": 382}, {"assignment": "skeletal bend at N on two C and Hf", "at": "N139", "share_percent": 27, "mixed_with": "Hf–N stretch of N on two C and Hf (23%); bend of OH on Hf and Zr (18%)", "modes": 1, "harmonic_per_cm": {"r²SCAN+rVV10": 489, "rev-vdW-DF2": 472}, "harmonic_with_D_per_cm": 428}, {"assignment": "torsion of OH on Zr", "at": "O112", "share_percent": 46, "coupling_percent": 20, "modes": 1, "harmonic_per_cm": {"r²SCAN+rVV10": 354, "rev-vdW-DF2": 338}}], "strongest_left_out_for_their_coupling": ["Zr–O stretch of O on Hf and Zr", "bend of OH on Si and Zr", "Hf–O stretch of O on Hf and Zr", "Zr–O stretch of OH on Si and Zr", "bend of OH on Hf and Zr", "Zr–O stretch of OH on Hf and Zr"], "agreement": "rev-vdW-DF2's wavenumbers lie a mean 3.4% below r²SCAN+rVV10's, and it agrees on the order of 55 of 55 pairs of bands 20 to 200 cm⁻¹ apart."}, "difference_spectrum": {"about": "r²SCAN+rVV10's harmonic spectrum of the moving groups alone, after the step less before, for a field along the normal, with Gaussian lines 20 cm⁻¹ wide at half height. These are its largest peaks above 1050 cm⁻¹ that come from the bands given, each as the km/mol of one line of the same height. A band that only shifts makes a loss beside a gain, though one of the two can be too low or too weak to be listed. Gases aren't included. Nor are any groups that were held, whose intensities can change by as much or more, as an adsorbate screens or turns them.", "peaks": [{"per_cm": 3917, "mostly": "O–H stretch of OH on Zr"}, {"per_cm": 3801, "mostly": "O–H stretch of OH on Zr"}, {"per_cm": 3702, "mostly": "O–H stretch of OH on Si and Zr"}, {"per_cm": 3368, "mostly": "O–H stretch of hydrogen-bonded OH on Si"}, {"per_cm": 3062, "mostly": "antisymmetric C–H stretch of CH₃ on N"}, {"per_cm": 3011, "gain": 22, "mostly": "C–H stretch of CH₃ on N"}, {"per_cm": 2977, "gain": 55, "mostly": "antisymmetric C–H stretch of CH₃ on N"}, {"per_cm": 2936, "gain": 180, "mostly": "symmetric C–H stretch of CH₃ on N"}, {"per_cm": 2192, "mostly": "O–H stretch of hydrogen-bonded OH on Si"}, {"per_cm": 1475, "mostly": "antisymmetric deformation of CH₃ on N"}, {"per_cm": 1281, "gain": 35, "mostly": "rock of CH₃ on N"}, {"per_cm": 1177, "mostly": "antisymmetric N–C stretch of CH₃ on N"}]}, "notes": ["PBEsol gives no values after the step. It relaxed to another structure than r²SCAN+rVV10's, in which H115–N139 and O97–H107 formed, and O103–H107 and O97–H115 parted."], "run_times": ["r²SCAN+rVV10 relaxation in VASP, after a rough warm-up in PBEsol, 2 runs (118 to 145 atoms): 621 to 1,694 s each on 32 vCPUs (AMD EPYC, Intel Xeon).", "r²SCAN+rVV10 force constants and dipole derivatives by finite differences in VASP, after a rough warm-up in PBEsol, 21 runs (118 to 145 atoms): 1,529 to 8,854 s each on 32 vCPUs (AMD EPYC, Intel Xeon).", "rev-vdW-DF2 relaxation in VASP, after a rough warm-up in PBEsol, 2 runs (118 to 145 atoms): 1,780 to 4,040 s each on 16 vCPUs (AMD EPYC).", "rev-vdW-DF2 force constants and dipole derivatives by finite differences in VASP, after a rough warm-up in PBEsol, 14 runs (118 to 145 atoms): 1,125 to 11,994 s each on 16 vCPUs (AMD EPYC, Intel Xeon).", "PBEsol relaxation in VASP, after a rough warm-up in PBEsol, 4 runs (118 to 145 atoms): 1,108 to 9,926 s each on 16 vCPUs (AMD EPYC, Intel Xeon).", "PBEsol force constants and dipole derivatives by finite differences in VASP, after a rough warm-up in PBEsol, 14 runs (118 to 145 atoms): 627 to 7,319 s each on 16 vCPUs (AMD EPYC, Intel Xeon).", "PBEsol Born charges by perturbation theory in VASP, after a rough warm-up in PBEsol, 2 runs (118 to 145 atoms): 3,824 to 12,328 s each on 16 vCPUs (AMD EPYC, Intel Xeon).", "PBEsol forces in two fields along the normal in VASP, after a rough warm-up in PBEsol, 2 runs (118 to 145 atoms): 376 to 535 s each on 16 vCPUs (AMD EPYC)."]}